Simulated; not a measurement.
{"series": "Pairs of H in oxygen vacancies in amorphous In–Ga–Zn oxides with Ga:Zn = 1:1", "what_changes": "In's share of the cations, and the rate of cooling where the members' names differ in it", "about": "These values are gathered from the members' own records, and the series may have further members that aren't given here. A pair of members is compared in the methods that have both. The methods disagree on it if two put it in opposite orders, each by more than any stated margin, and it's otherwise too close to tell if one is within that margin. Signs are counted likewise. A percentage is null where the mean size is within the margin. Agreement between methods doesn't show that they're right.", "quantities": [{"quantity": "the share of sites that aren't at charge +2 with the Fermi level at the conduction edge, before any hop, in %", "methods_and_checks": ["Plane-wave PAW DFT, in periodic amorphous cells of about 72 metal atoms that a learned potential quenched and r²SCAN relaxed. r²SCAN found the structures, and the hybrids are single points there. DD-PBE0 has 1/ε∞ of exact exchange, and HISS is a double range-separated hybrid. \"HSE06, relaxed\" is no single point, but has each structure converged again in HSE06. At each charge DFT relaxed starting structures about the site, and for a full shell that stayed there a learned potential proposed more. The lowest form at the site was taken, which needn't be the lowest in the cell. Where hops were searched, it then settled, step by step, into any lower minimum that it reaches with its electrons kept, either over less than 0.2 eV or, if that minimum is no hop away, by a way no higher than its lowest hop. Values are for the settled form unless they say otherwise. At charge 0 only forms with both H on metals were searched, and others may lie lower. At +2, which was searched less widely, the pair is H₂, or one H on metal with a hydroxyl near it. A formation energy has the Fermi level at the conduction edge, counts O from ½O₂ and H from ½H₂ at rest, and has Kumagai and Oba's correction for a charge's images. A level (q/q′) is the Fermi level at which those charges tie. Levels are counted from the same method's conduction edge in the perfect cell, with its atoms at rest, so a negative one is in the gap and a positive one in the band. A site that traps nothing in r²SCAN counts as a donor in the hybrids too, in which no search was made. From each method's conduction edge, 29 levels lay on average 0.57 eV higher in r²SCAN than in the RPA with G₀W₀'s edge, and 0.40 higher in HSE06 (19 and 14% of G₀W₀'s gap). DD-PBE0's and HISS's differed from the RPA's by 2 and 5% of it (root mean squares), though their gaps are 17% wider. In a larger sample r²SCAN's offset from the RPA was about 60% greater in Ga₂O₃ than in In-rich films, and HSE06's 35% (from seven and eight levels), so both probably understate a fall in levels with Ga. Shallow forms may ionise in a larger cell, and are commonest in films with little Ga. We found no measured thermodynamic level or formation energy of this defect in an amorphous film, so those and their trends with composition are unchecked. HSE06's gap of amorphous InGaZnO₄ is 21% under measured ones, and DD-PBE0's and HISS's are 8 to 9% over."], "members": [{"member": "In:Ga:Zn = 0:1:1, cooled at 10 K/ps", "note": "Of 8 sites.", "r²SCAN": 38.0, "HSE06": 62.0, "DD-PBE0": 100.0, "HISS": 88.0}, {"member": "In:Ga:Zn = 1:1:1, cooled at 10 K/ps", "note": "Of 16 sites.", "r²SCAN": 0.0, "HSE06": 0.0, "DD-PBE0": 31.0, "HISS": 25.0}, {"member": "In:Ga:Zn = 2:1:1, cooled at 10 K/ps", "note": "Of 8 sites.", "r²SCAN": 0.0, "HSE06": 0.0, "DD-PBE0": 0.0, "HISS": 0.0}, {"member": "In:Ga:Zn = 3:1:1, cooled at 10 K/ps", "note": "Of 8 sites.", "r²SCAN": 0.0, "HSE06": 0.0, "DD-PBE0": 0.0, "HISS": 0.0}, {"member": "In:Ga:Zn = 4:1:1, cooled at 10 K/ps", "note": "Of 7 sites.", "r²SCAN": 0.0, "HSE06": 0.0, "DD-PBE0": 0.0, "HISS": 0.0}, {"member": "In:Ga:Zn = 10:1:1, cooled at 30 K/ps", "note": "Of 7 sites.", "r²SCAN": 0.0, "HSE06": 0.0, "DD-PBE0": 0.0, "HISS": 0.0}], "agreement": {"margin": 26.0, "all methods": {"on_each_member's_sign": {"agree": 1, "disagree": 0, "too_close_to_tell": 5}, "on_each_pair's_order": {"agree": 5, "disagree": 0, "too_close_to_tell": 10}}, "HSE06 against r²SCAN": {"on_each_member's_sign": {"agree": 1, "disagree": 0, "too_close_to_tell": 5}, "on_each_pair's_order": {"agree": 5, "disagree": 0, "too_close_to_tell": 10}, "mean_difference": 4.0, "mean_absolute_difference_as_percent_of_the_mean_size": null, "mean_absolute_difference_in_changes_between_members_as_percent_of_their_mean_size": null}, "DD-PBE0 against r²SCAN": {"on_each_member's_sign": {"agree": 1, "disagree": 0, "too_close_to_tell": 5}, "on_each_pair's_order": {"agree": 5, "disagree": 0, "too_close_to_tell": 10}, "mean_difference": 15.5, "mean_absolute_difference_as_percent_of_the_mean_size": null, "mean_absolute_difference_in_changes_between_members_as_percent_of_their_mean_size": null}, "HISS against r²SCAN": {"on_each_member's_sign": {"agree": 1, "disagree": 0, "too_close_to_tell": 5}, "on_each_pair's_order": {"agree": 5, "disagree": 0, "too_close_to_tell": 10}, "mean_difference": 12.5, "mean_absolute_difference_as_percent_of_the_mean_size": null, "mean_absolute_difference_in_changes_between_members_as_percent_of_their_mean_size": null}}}, {"quantity": "the mean over sites of the level (+2/0) from the conduction edge, in eV", "methods_and_checks": ["Plane-wave PAW DFT, in periodic amorphous cells of about 72 metal atoms that a learned potential quenched and r²SCAN relaxed. r²SCAN found the structures, and the hybrids are single points there. DD-PBE0 has 1/ε∞ of exact exchange, and HISS is a double range-separated hybrid. \"HSE06, relaxed\" is no single point, but has each structure converged again in HSE06. At each charge DFT relaxed starting structures about the site, and for a full shell that stayed there a learned potential proposed more. The lowest form at the site was taken, which needn't be the lowest in the cell. Where hops were searched, it then settled, step by step, into any lower minimum that it reaches with its electrons kept, either over less than 0.2 eV or, if that minimum is no hop away, by a way no higher than its lowest hop. Values are for the settled form unless they say otherwise. At charge 0 only forms with both H on metals were searched, and others may lie lower. At +2, which was searched less widely, the pair is H₂, or one H on metal with a hydroxyl near it. A formation energy has the Fermi level at the conduction edge, counts O from ½O₂ and H from ½H₂ at rest, and has Kumagai and Oba's correction for a charge's images. A level (q/q′) is the Fermi level at which those charges tie. Levels are counted from the same method's conduction edge in the perfect cell, with its atoms at rest, so a negative one is in the gap and a positive one in the band. A site that has no such form, as one that traps nothing, has no value. Two sites of a cell that give the same values, as where they lead to one form, count once. The methods share their sites, so they can agree on a difference that is only the sites' scatter, and the margin is only about one standard error of a difference. From each method's conduction edge, 29 levels lay on average 0.57 eV higher in r²SCAN than in the RPA with G₀W₀'s edge, and 0.40 higher in HSE06 (19 and 14% of G₀W₀'s gap). DD-PBE0's and HISS's differed from the RPA's by 2 and 5% of it (root mean squares), though their gaps are 17% wider. In a larger sample r²SCAN's offset from the RPA was about 60% greater in Ga₂O₃ than in In-rich films, and HSE06's 35% (from seven and eight levels), so both probably understate a fall in levels with Ga. Shallow forms may ionise in a larger cell, and are commonest in films with little Ga. We found no measured thermodynamic level or formation energy of this defect in an amorphous film, so those and their trends with composition are unchecked. HSE06's gap of amorphous InGaZnO₄ is 21% under measured ones, and DD-PBE0's and HISS's are 8 to 9% over."], "members": [{"member": "In:Ga:Zn = 0:1:1, cooled at 10 K/ps", "note": "Over 8 of 8 sites, with a standard error of about 0.10.", "r²SCAN": 0.2, "HSE06": -0.03, "DD-PBE0": -0.55, "HISS": -0.4, "HSE06, relaxed": -0.05}, {"member": "In:Ga:Zn = 1:1:1, cooled at 10 K/ps", "note": "Over 14 of 16 sites, with a standard error of about 0.06.", "r²SCAN": 0.75, "HSE06": 0.58, "DD-PBE0": 0.18, "HISS": 0.22, "HSE06, relaxed": 0.55}, {"member": "In:Ga:Zn = 2:1:1, cooled at 10 K/ps", "note": "Over 8 of 8 sites, with a standard error of about 0.07.", "r²SCAN": 0.81, "HSE06": 0.65, "DD-PBE0": 0.27, "HISS": 0.26, "HSE06, relaxed": 0.61}, {"member": "In:Ga:Zn = 3:1:1, cooled at 10 K/ps", "note": "Over 7 of 8 sites, with a standard error of about 0.11.", "r²SCAN": 1.0, "HSE06": 0.87, "DD-PBE0": 0.52, "HISS": 0.5, "HSE06, relaxed": 0.83}, {"member": "In:Ga:Zn = 4:1:1, cooled at 10 K/ps", "note": "Over 6 of 7 sites, with a standard error of about 0.09.", "r²SCAN": 1.06, "HSE06": 0.92, "DD-PBE0": 0.59, "HISS": 0.54, "HSE06, relaxed": 0.87}, {"member": "In:Ga:Zn = 10:1:1, cooled at 30 K/ps", "note": "Over 7 of 7 sites, with a standard error of about 0.07.", "r²SCAN": 1.16, "HSE06": 1.04, "DD-PBE0": 0.74, "HISS": 0.69, "HSE06, relaxed": 1.0}], "agreement": {"margin": 0.15, "all methods": {"on_each_member's_sign": {"agree": 5, "disagree": 1}, "on_each_pair's_order": {"agree": 12, "disagree": 0, "too_close_to_tell": 3}}, "HSE06 against r²SCAN": {"on_each_member's_sign": {"agree": 5, "disagree": 0, "too_close_to_tell": 1}, "on_each_pair's_order": {"agree": 12, "disagree": 0, "too_close_to_tell": 3}, "mean_difference": -0.158, "mean_absolute_difference_as_percent_of_the_mean_size": 19.1, "mean_absolute_difference_in_changes_between_members_as_percent_of_their_mean_size": 11.7}, "DD-PBE0 against r²SCAN": {"on_each_member's_sign": {"agree": 5, "disagree": 1}, "on_each_pair's_order": {"agree": 12, "disagree": 0, "too_close_to_tell": 3}, "mean_difference": -0.538, "mean_absolute_difference_as_percent_of_the_mean_size": 64.9, "mean_absolute_difference_in_changes_between_members_as_percent_of_their_mean_size": 34.0}, "HISS against r²SCAN": {"on_each_member's_sign": {"agree": 5, "disagree": 1}, "on_each_pair's_order": {"agree": 12, "disagree": 0, "too_close_to_tell": 3}, "mean_difference": -0.528, "mean_absolute_difference_as_percent_of_the_mean_size": 63.7, "mean_absolute_difference_in_changes_between_members_as_percent_of_their_mean_size": 13.7}, "HSE06, relaxed against r²SCAN": {"on_each_member's_sign": {"agree": 5, "disagree": 0, "too_close_to_tell": 1}, "on_each_pair's_order": {"agree": 12, "disagree": 0, "too_close_to_tell": 3}, "mean_difference": -0.195, "mean_absolute_difference_as_percent_of_the_mean_size": 23.5, "mean_absolute_difference_in_changes_between_members_as_percent_of_their_mean_size": 9.3}}}, {"quantity": "the mean over sites of the level (+2/0) from the conduction edge once each charge has made the most downhill of its lowest few hops, if any, in eV", "methods_and_checks": ["Plane-wave PAW DFT, in periodic amorphous cells of about 72 metal atoms that a learned potential quenched and r²SCAN relaxed. r²SCAN found the structures, and the hybrids are single points there. DD-PBE0 has 1/ε∞ of exact exchange, and HISS is a double range-separated hybrid. \"HSE06, relaxed\" is no single point, but has each structure converged again in HSE06. At each charge DFT relaxed starting structures about the site, and for a full shell that stayed there a learned potential proposed more. The lowest form at the site was taken, which needn't be the lowest in the cell. Where hops were searched, it then settled, step by step, into any lower minimum that it reaches with its electrons kept, either over less than 0.2 eV or, if that minimum is no hop away, by a way no higher than its lowest hop. Values are for the settled form unless they say otherwise. At charge 0 only forms with both H on metals were searched, and others may lie lower. At +2, which was searched less widely, the pair is H₂, or one H on metal with a hydroxyl near it. A formation energy has the Fermi level at the conduction edge, counts O from ½O₂ and H from ½H₂ at rest, and has Kumagai and Oba's correction for a charge's images. A level (q/q′) is the Fermi level at which those charges tie. Levels are counted from the same method's conduction edge in the perfect cell, with its atoms at rest, so a negative one is in the gap and a positive one in the band. A site that has no such form, as one that traps nothing, has no value. Two sites of a cell that give the same values, as where they lead to one form, count once. The methods share their sites, so they can agree on a difference that is only the sites' scatter, and the margin is only about one standard error of a difference. From each method's conduction edge, 29 levels lay on average 0.57 eV higher in r²SCAN than in the RPA with G₀W₀'s edge, and 0.40 higher in HSE06 (19 and 14% of G₀W₀'s gap). DD-PBE0's and HISS's differed from the RPA's by 2 and 5% of it (root mean squares), though their gaps are 17% wider. In a larger sample r²SCAN's offset from the RPA was about 60% greater in Ga₂O₃ than in In-rich films, and HSE06's 35% (from seven and eight levels), so both probably understate a fall in levels with Ga. Shallow forms may ionise in a larger cell, and are commonest in films with little Ga. We found no measured thermodynamic level or formation energy of this defect in an amorphous film, so those and their trends with composition are unchecked. HSE06's gap of amorphous InGaZnO₄ is 21% under measured ones, and DD-PBE0's and HISS's are 8 to 9% over."], "members": [{"member": "In:Ga:Zn = 0:1:1, cooled at 10 K/ps", "note": "Over 8 of 8 sites, with a standard error of about 0.07.", "r²SCAN": 0.1, "HSE06": -0.15, "DD-PBE0": -0.66, "HISS": -0.49, "HSE06, relaxed": -0.16}, {"member": "In:Ga:Zn = 1:1:1, cooled at 10 K/ps", "note": "Over 14 of 16 sites, with a standard error of about 0.07.", "r²SCAN": 0.67, "HSE06": 0.49, "DD-PBE0": 0.1, "HISS": 0.18, "HSE06, relaxed": 0.46}, {"member": "In:Ga:Zn = 2:1:1, cooled at 10 K/ps", "note": "Over 8 of 8 sites, with a standard error of about 0.09.", "r²SCAN": 0.75, "HSE06": 0.58, "DD-PBE0": 0.22, "HISS": 0.24, "HSE06, relaxed": 0.54}, {"member": "In:Ga:Zn = 3:1:1, cooled at 10 K/ps", "note": "Over 7 of 8 sites, with a standard error of about 0.14.", "r²SCAN": 0.83, "HSE06": 0.69, "DD-PBE0": 0.36, "HISS": 0.4, "HSE06, relaxed": 0.65}, {"member": "In:Ga:Zn = 4:1:1, cooled at 10 K/ps", "note": "Over 6 of 7 sites, with a standard error of about 0.08.", "r²SCAN": 0.99, "HSE06": 0.88, "DD-PBE0": 0.56, "HISS": 0.56, "HSE06, relaxed": 0.83}, {"member": "In:Ga:Zn = 10:1:1, cooled at 30 K/ps", "note": "Over 6 of 7 sites, with a standard error of about 0.10.", "r²SCAN": 1.06, "HSE06": 0.92, "DD-PBE0": 0.62, "HISS": 0.61, "HSE06, relaxed": 0.88}], "agreement": {"margin": 0.19, "all methods": {"on_each_member's_sign": {"agree": 4, "disagree": 0, "too_close_to_tell": 2}, "on_each_pair's_order": {"agree": 10, "disagree": 0, "too_close_to_tell": 5}}, "HSE06 against r²SCAN": {"on_each_member's_sign": {"agree": 5, "disagree": 0, "too_close_to_tell": 1}, "on_each_pair's_order": {"agree": 10, "disagree": 0, "too_close_to_tell": 5}, "mean_difference": -0.165, "mean_absolute_difference_as_percent_of_the_mean_size": 22.5, "mean_absolute_difference_in_changes_between_members_as_percent_of_their_mean_size": 14.6}, "DD-PBE0 against r²SCAN": {"on_each_member's_sign": {"agree": 4, "disagree": 0, "too_close_to_tell": 2}, "on_each_pair's_order": {"agree": 10, "disagree": 0, "too_close_to_tell": 5}, "mean_difference": -0.533, "mean_absolute_difference_as_percent_of_the_mean_size": 72.7, "mean_absolute_difference_in_changes_between_members_as_percent_of_their_mean_size": 36.0}, "HISS against r²SCAN": {"on_each_member's_sign": {"agree": 4, "disagree": 0, "too_close_to_tell": 2}, "on_each_pair's_order": {"agree": 10, "disagree": 0, "too_close_to_tell": 5}, "mean_difference": -0.483, "mean_absolute_difference_as_percent_of_the_mean_size": 65.9, "mean_absolute_difference_in_changes_between_members_as_percent_of_their_mean_size": 18.5}, "HSE06, relaxed against r²SCAN": {"on_each_member's_sign": {"agree": 5, "disagree": 0, "too_close_to_tell": 1}, "on_each_pair's_order": {"agree": 10, "disagree": 0, "too_close_to_tell": 5}, "mean_difference": -0.2, "mean_absolute_difference_as_percent_of_the_mean_size": 27.3, "mean_absolute_difference_in_changes_between_members_as_percent_of_their_mean_size": 10.6}}}, {"quantity": "the mean over sites of the formation energy at charge +2, in eV", "methods_and_checks": ["Plane-wave PAW DFT, in periodic amorphous cells of about 72 metal atoms that a learned potential quenched and r²SCAN relaxed. r²SCAN found the structures, and the hybrids are single points there. DD-PBE0 has 1/ε∞ of exact exchange, and HISS is a double range-separated hybrid. \"HSE06, relaxed\" is no single point, but has each structure converged again in HSE06. At each charge DFT relaxed starting structures about the site, and for a full shell that stayed there a learned potential proposed more. The lowest form at the site was taken, which needn't be the lowest in the cell. Where hops were searched, it then settled, step by step, into any lower minimum that it reaches with its electrons kept, either over less than 0.2 eV or, if that minimum is no hop away, by a way no higher than its lowest hop. Values are for the settled form unless they say otherwise. At charge 0 only forms with both H on metals were searched, and others may lie lower. At +2, which was searched less widely, the pair is H₂, or one H on metal with a hydroxyl near it. A formation energy has the Fermi level at the conduction edge, counts O from ½O₂ and H from ½H₂ at rest, and has Kumagai and Oba's correction for a charge's images. A level (q/q′) is the Fermi level at which those charges tie. Levels are counted from the same method's conduction edge in the perfect cell, with its atoms at rest, so a negative one is in the gap and a positive one in the band. A site that has no such form, as one that traps nothing, has no value. Two sites of a cell that give the same values, as where they lead to one form, count once. The methods share their sites, so they can agree on a difference that is only the sites' scatter, and the margin is only about one standard error of a difference. From each method's conduction edge, 29 levels lay on average 0.57 eV higher in r²SCAN than in the RPA with G₀W₀'s edge, and 0.40 higher in HSE06 (19 and 14% of G₀W₀'s gap). DD-PBE0's and HISS's differed from the RPA's by 2 and 5% of it (root mean squares), though their gaps are 17% wider. In a larger sample r²SCAN's offset from the RPA was about 60% greater in Ga₂O₃ than in In-rich films, and HSE06's 35% (from seven and eight levels), so both probably understate a fall in levels with Ga. Shallow forms may ionise in a larger cell, and are commonest in films with little Ga. We found no measured thermodynamic level or formation energy of this defect in an amorphous film, so those and their trends with composition are unchecked. HSE06's gap of amorphous InGaZnO₄ is 21% under measured ones, and DD-PBE0's and HISS's are 8 to 9% over."], "members": [{"member": "In:Ga:Zn = 0:1:1, cooled at 10 K/ps", "note": "Over 8 of 8 sites, with a standard error of about 0.19.", "r²SCAN": 3.64, "HSE06": 4.08, "DD-PBE0": 5.17, "HISS": 5.07, "HSE06, relaxed": 4.11}, {"member": "In:Ga:Zn = 1:1:1, cooled at 10 K/ps", "note": "Over 15 of 16 sites, with a standard error of about 0.11.", "r²SCAN": 2.44, "HSE06": 2.67, "DD-PBE0": 3.49, "HISS": 3.61, "HSE06, relaxed": 2.73}, {"member": "In:Ga:Zn = 2:1:1, cooled at 10 K/ps", "note": "Over 8 of 8 sites, with a standard error of about 0.22.", "r²SCAN": 2.48, "HSE06": 2.67, "DD-PBE0": 3.41, "HISS": 3.65, "HSE06, relaxed": 2.74}, {"member": "In:Ga:Zn = 3:1:1, cooled at 10 K/ps", "note": "Over 8 of 8 sites, with a standard error of about 0.23.", "r²SCAN": 1.97, "HSE06": 2.07, "DD-PBE0": 2.75, "HISS": 2.96, "HSE06, relaxed": 2.14}, {"member": "In:Ga:Zn = 4:1:1, cooled at 10 K/ps", "note": "Over 6 of 7 sites, with a standard error of about 0.14.", "r²SCAN": 1.88, "HSE06": 1.97, "DD-PBE0": 2.63, "HISS": 2.91, "HSE06, relaxed": 2.07}, {"member": "In:Ga:Zn = 10:1:1, cooled at 30 K/ps", "note": "Over 7 of 7 sites, with a standard error of about 0.18.", "r²SCAN": 1.55, "HSE06": 1.65, "DD-PBE0": 2.25, "HISS": 2.6, "HSE06, relaxed": 1.74}], "agreement": {"margin": 0.32, "all methods": {"on_each_member's_sign": {"agree": 6, "disagree": 0}, "on_each_pair's_order": {"agree": 12, "disagree": 0, "too_close_to_tell": 3}}, "HSE06 against r²SCAN": {"on_each_member's_sign": {"agree": 6, "disagree": 0}, "on_each_pair's_order": {"agree": 12, "disagree": 0, "too_close_to_tell": 3}, "mean_difference": 0.192, "mean_absolute_difference_as_percent_of_the_mean_size": 8.2, "mean_absolute_difference_in_changes_between_members_as_percent_of_their_mean_size": 17.5}, "DD-PBE0 against r²SCAN": {"on_each_member's_sign": {"agree": 6, "disagree": 0}, "on_each_pair's_order": {"agree": 13, "disagree": 0, "too_close_to_tell": 2}, "mean_difference": 0.957, "mean_absolute_difference_as_percent_of_the_mean_size": 41.1, "mean_absolute_difference_in_changes_between_members_as_percent_of_their_mean_size": 40.9}, "HISS against r²SCAN": {"on_each_member's_sign": {"agree": 6, "disagree": 0}, "on_each_pair's_order": {"agree": 12, "disagree": 0, "too_close_to_tell": 3}, "mean_difference": 1.14, "mean_absolute_difference_as_percent_of_the_mean_size": 49.0, "mean_absolute_difference_in_changes_between_members_as_percent_of_their_mean_size": 21.5}, "HSE06, relaxed against r²SCAN": {"on_each_member's_sign": {"agree": 6, "disagree": 0}, "on_each_pair's_order": {"agree": 13, "disagree": 0, "too_close_to_tell": 2}, "mean_difference": 0.262, "mean_absolute_difference_as_percent_of_the_mean_size": 11.2, "mean_absolute_difference_in_changes_between_members_as_percent_of_their_mean_size": 14.7}}}, {"quantity": "the mean over sites of the formation energy at charge 0, in eV", "methods_and_checks": ["Plane-wave PAW DFT, in periodic amorphous cells of about 72 metal atoms that a learned potential quenched and r²SCAN relaxed. r²SCAN found the structures, and the hybrids are single points there. DD-PBE0 has 1/ε∞ of exact exchange, and HISS is a double range-separated hybrid. \"HSE06, relaxed\" is no single point, but has each structure converged again in HSE06. At each charge DFT relaxed starting structures about the site, and for a full shell that stayed there a learned potential proposed more. The lowest form at the site was taken, which needn't be the lowest in the cell. Where hops were searched, it then settled, step by step, into any lower minimum that it reaches with its electrons kept, either over less than 0.2 eV or, if that minimum is no hop away, by a way no higher than its lowest hop. Values are for the settled form unless they say otherwise. At charge 0 only forms with both H on metals were searched, and others may lie lower. At +2, which was searched less widely, the pair is H₂, or one H on metal with a hydroxyl near it. A formation energy has the Fermi level at the conduction edge, counts O from ½O₂ and H from ½H₂ at rest, and has Kumagai and Oba's correction for a charge's images. A level (q/q′) is the Fermi level at which those charges tie. Levels are counted from the same method's conduction edge in the perfect cell, with its atoms at rest, so a negative one is in the gap and a positive one in the band. A site that has no such form, as one that traps nothing, has no value. Two sites of a cell that give the same values, as where they lead to one form, count once. The methods share their sites, so they can agree on a difference that is only the sites' scatter, and the margin is only about one standard error of a difference. From each method's conduction edge, 29 levels lay on average 0.57 eV higher in r²SCAN than in the RPA with G₀W₀'s edge, and 0.40 higher in HSE06 (19 and 14% of G₀W₀'s gap). DD-PBE0's and HISS's differed from the RPA's by 2 and 5% of it (root mean squares), though their gaps are 17% wider. In a larger sample r²SCAN's offset from the RPA was about 60% greater in Ga₂O₃ than in In-rich films, and HSE06's 35% (from seven and eight levels), so both probably understate a fall in levels with Ga. Shallow forms may ionise in a larger cell, and are commonest in films with little Ga. We found no measured thermodynamic level or formation energy of this defect in an amorphous film, so those and their trends with composition are unchecked. HSE06's gap of amorphous InGaZnO₄ is 21% under measured ones, and DD-PBE0's and HISS's are 8 to 9% over."], "members": [{"member": "In:Ga:Zn = 0:1:1, cooled at 10 K/ps", "note": "Over 8 of 8 sites, with a standard error of about 0.14.", "r²SCAN": 4.05, "HSE06": 4.02, "DD-PBE0": 4.06, "HISS": 4.27, "HSE06, relaxed": 4.01}, {"member": "In:Ga:Zn = 1:1:1, cooled at 10 K/ps", "note": "Over 15 of 16 sites, with a standard error of about 0.12.", "r²SCAN": 3.93, "HSE06": 3.81, "DD-PBE0": 3.82, "HISS": 4.03, "HSE06, relaxed": 3.81}, {"member": "In:Ga:Zn = 2:1:1, cooled at 10 K/ps", "note": "Over 8 of 8 sites, with a standard error of about 0.14.", "r²SCAN": 4.1, "HSE06": 3.96, "DD-PBE0": 3.96, "HISS": 4.18, "HSE06, relaxed": 3.96}, {"member": "In:Ga:Zn = 3:1:1, cooled at 10 K/ps", "note": "Over 7 of 8 sites, with a standard error of about 0.23.", "r²SCAN": 3.95, "HSE06": 3.76, "DD-PBE0": 3.76, "HISS": 3.91, "HSE06, relaxed": 3.76}, {"member": "In:Ga:Zn = 4:1:1, cooled at 10 K/ps", "note": "Over 7 of 7 sites, with a standard error of about 0.16.", "r²SCAN": 4.07, "HSE06": 3.88, "DD-PBE0": 3.88, "HISS": 4.05, "HSE06, relaxed": 3.87}, {"member": "In:Ga:Zn = 10:1:1, cooled at 30 K/ps", "note": "Over 7 of 7 sites, with a standard error of about 0.15.", "r²SCAN": 3.87, "HSE06": 3.74, "DD-PBE0": 3.74, "HISS": 3.98, "HSE06, relaxed": 3.75}], "agreement": {"margin": 0.33, "all methods": {"on_each_member's_sign": {"agree": 6, "disagree": 0}, "on_each_pair's_order": {"agree": 0, "disagree": 0, "too_close_to_tell": 15}}, "HSE06 against r²SCAN": {"on_each_member's_sign": {"agree": 6, "disagree": 0}, "on_each_pair's_order": {"agree": 0, "disagree": 0, "too_close_to_tell": 15}, "mean_difference": -0.133, "mean_absolute_difference_as_percent_of_the_mean_size": 3.3, "mean_absolute_difference_in_changes_between_members_as_percent_of_their_mean_size": null}, "DD-PBE0 against r²SCAN": {"on_each_member's_sign": {"agree": 6, "disagree": 0}, "on_each_pair's_order": {"agree": 0, "disagree": 0, "too_close_to_tell": 15}, "mean_difference": -0.125, "mean_absolute_difference_as_percent_of_the_mean_size": 3.2, "mean_absolute_difference_in_changes_between_members_as_percent_of_their_mean_size": null}, "HISS against r²SCAN": {"on_each_member's_sign": {"agree": 6, "disagree": 0}, "on_each_pair's_order": {"agree": 0, "disagree": 0, "too_close_to_tell": 15}, "mean_difference": 0.075, "mean_absolute_difference_as_percent_of_the_mean_size": 2.4, "mean_absolute_difference_in_changes_between_members_as_percent_of_their_mean_size": null}, "HSE06, relaxed against r²SCAN": {"on_each_member's_sign": {"agree": 6, "disagree": 0}, "on_each_pair's_order": {"agree": 0, "disagree": 0, "too_close_to_tell": 15}, "mean_difference": -0.135, "mean_absolute_difference_as_percent_of_the_mean_size": 3.4, "mean_absolute_difference_in_changes_between_members_as_percent_of_their_mean_size": null}}}, {"quantity": "the mean over sites of the energy of filling the same site's vacancy from H₂, from charge 0 to 0, for each H and with electrons at the conduction edge, in eV", "methods_and_checks": ["Plane-wave PAW DFT, in periodic amorphous cells of about 72 metal atoms that a learned potential quenched and r²SCAN relaxed. r²SCAN found the structures, and the hybrids are single points there. DD-PBE0 has 1/ε∞ of exact exchange, and HISS is a double range-separated hybrid. \"HSE06, relaxed\" is no single point, but has each structure converged again in HSE06. At each charge DFT relaxed starting structures about the site, and for a full shell that stayed there a learned potential proposed more. The lowest form at the site was taken, which needn't be the lowest in the cell. Where hops were searched, it then settled, step by step, into any lower minimum that it reaches with its electrons kept, either over less than 0.2 eV or, if that minimum is no hop away, by a way no higher than its lowest hop. Values are for the settled form unless they say otherwise. At charge 0 only forms with both H on metals were searched, and others may lie lower. At +2, which was searched less widely, the pair is H₂, or one H on metal with a hydroxyl near it. A formation energy has the Fermi level at the conduction edge, counts O from ½O₂ and H from ½H₂ at rest, and has Kumagai and Oba's correction for a charge's images. A level (q/q′) is the Fermi level at which those charges tie. Levels are counted from the same method's conduction edge in the perfect cell, with its atoms at rest, so a negative one is in the gap and a positive one in the band. A site that has no such form, as one that traps nothing, has no value. Two sites of a cell that give the same values, as where they lead to one form, count once. The methods share their sites, so they can agree on a difference that is only the sites' scatter, and the margin is only about one standard error of a difference. From each method's conduction edge, 29 levels lay on average 0.57 eV higher in r²SCAN than in the RPA with G₀W₀'s edge, and 0.40 higher in HSE06 (19 and 14% of G₀W₀'s gap). DD-PBE0's and HISS's differed from the RPA's by 2 and 5% of it (root mean squares), though their gaps are 17% wider. In a larger sample r²SCAN's offset from the RPA was about 60% greater in Ga₂O₃ than in In-rich films, and HSE06's 35% (from seven and eight levels), so both probably understate a fall in levels with Ga. Shallow forms may ionise in a larger cell, and are commonest in films with little Ga. We found no measured thermodynamic level or formation energy of this defect in an amorphous film, so those and their trends with composition are unchecked. HSE06's gap of amorphous InGaZnO₄ is 21% under measured ones, and DD-PBE0's and HISS's are 8 to 9% over."], "members": [{"member": "In:Ga:Zn = 0:1:1, cooled at 10 K/ps", "note": "Over 8 of 8 sites, with a standard error of about 0.10.", "r²SCAN": 0.05, "HSE06": 0.1, "DD-PBE0": 0.07, "HISS": 0.02, "HSE06, relaxed": 0.1}, {"member": "In:Ga:Zn = 1:1:1, cooled at 10 K/ps", "note": "Over 14 of 16 sites, with a standard error of about 0.05.", "r²SCAN": 0.14, "HSE06": 0.18, "DD-PBE0": 0.16, "HISS": 0.07, "HSE06, relaxed": 0.18}, {"member": "In:Ga:Zn = 2:1:1, cooled at 10 K/ps", "note": "Over 7 of 8 sites, with a standard error of about 0.07.", "r²SCAN": 0.21, "HSE06": 0.24, "DD-PBE0": 0.22, "HISS": 0.12, "HSE06, relaxed": 0.24}, {"member": "In:Ga:Zn = 3:1:1, cooled at 10 K/ps", "note": "Over 7 of 8 sites, with a standard error of about 0.07.", "r²SCAN": 0.2, "HSE06": 0.23, "DD-PBE0": 0.21, "HISS": 0.11, "HSE06, relaxed": 0.24}, {"member": "In:Ga:Zn = 10:1:1, cooled at 30 K/ps", "note": "Over 5 of 7 sites, with a standard error of about 0.10.", "r²SCAN": 0.26, "HSE06": 0.25, "DD-PBE0": 0.25, "HISS": 0.12}], "agreement": {"margin": 0.15, "all methods": {"on_each_member's_sign": {"agree": 0, "disagree": 0, "too_close_to_tell": 5}, "on_each_pair's_order": {"agree": 0, "disagree": 0, "too_close_to_tell": 10}}, "HSE06 against r²SCAN": {"on_each_member's_sign": {"agree": 3, "disagree": 0, "too_close_to_tell": 2}, "on_each_pair's_order": {"agree": 0, "disagree": 0, "too_close_to_tell": 10}, "mean_difference": 0.028, "mean_absolute_difference_as_percent_of_the_mean_size": 18.6, "mean_absolute_difference_in_changes_between_members_as_percent_of_their_mean_size": null}, "DD-PBE0 against r²SCAN": {"on_each_member's_sign": {"agree": 3, "disagree": 0, "too_close_to_tell": 2}, "on_each_pair's_order": {"agree": 1, "disagree": 0, "too_close_to_tell": 9}, "mean_difference": 0.01, "mean_absolute_difference_as_percent_of_the_mean_size": 8.1, "mean_absolute_difference_in_changes_between_members_as_percent_of_their_mean_size": null}, "HISS against r²SCAN": {"on_each_member's_sign": {"agree": 0, "disagree": 0, "too_close_to_tell": 5}, "on_each_pair's_order": {"agree": 0, "disagree": 0, "too_close_to_tell": 10}, "mean_difference": -0.084, "mean_absolute_difference_as_percent_of_the_mean_size": 48.8, "mean_absolute_difference_in_changes_between_members_as_percent_of_their_mean_size": null}, "HSE06, relaxed against r²SCAN": {"on_each_member's_sign": {"agree": 2, "disagree": 0, "too_close_to_tell": 2}, "on_each_pair's_order": {"agree": 0, "disagree": 0, "too_close_to_tell": 6}, "mean_difference": 0.04, "mean_absolute_difference_as_percent_of_the_mean_size": null, "mean_absolute_difference_in_changes_between_members_as_percent_of_their_mean_size": null}}}, {"quantity": "the mean over sites of the energy of filling the same site's vacancy from H₂, from charge +2 to 0, for each H and with electrons at the conduction edge, in eV", "methods_and_checks": ["Plane-wave PAW DFT, in periodic amorphous cells of about 72 metal atoms that a learned potential quenched and r²SCAN relaxed. r²SCAN found the structures, and the hybrids are single points there. DD-PBE0 has 1/ε∞ of exact exchange, and HISS is a double range-separated hybrid. \"HSE06, relaxed\" is no single point, but has each structure converged again in HSE06. At each charge DFT relaxed starting structures about the site, and for a full shell that stayed there a learned potential proposed more. The lowest form at the site was taken, which needn't be the lowest in the cell. Where hops were searched, it then settled, step by step, into any lower minimum that it reaches with its electrons kept, either over less than 0.2 eV or, if that minimum is no hop away, by a way no higher than its lowest hop. Values are for the settled form unless they say otherwise. At charge 0 only forms with both H on metals were searched, and others may lie lower. At +2, which was searched less widely, the pair is H₂, or one H on metal with a hydroxyl near it. A formation energy has the Fermi level at the conduction edge, counts O from ½O₂ and H from ½H₂ at rest, and has Kumagai and Oba's correction for a charge's images. A level (q/q′) is the Fermi level at which those charges tie. Levels are counted from the same method's conduction edge in the perfect cell, with its atoms at rest, so a negative one is in the gap and a positive one in the band. A site that has no such form, as one that traps nothing, has no value. Two sites of a cell that give the same values, as where they lead to one form, count once. The methods share their sites, so they can agree on a difference that is only the sites' scatter, and the margin is only about one standard error of a difference. From each method's conduction edge, 29 levels lay on average 0.57 eV higher in r²SCAN than in the RPA with G₀W₀'s edge, and 0.40 higher in HSE06 (19 and 14% of G₀W₀'s gap). DD-PBE0's and HISS's differed from the RPA's by 2 and 5% of it (root mean squares), though their gaps are 17% wider. In a larger sample r²SCAN's offset from the RPA was about 60% greater in Ga₂O₃ than in In-rich films, and HSE06's 35% (from seven and eight levels), so both probably understate a fall in levels with Ga. Shallow forms may ionise in a larger cell, and are commonest in films with little Ga. We found no measured thermodynamic level or formation energy of this defect in an amorphous film, so those and their trends with composition are unchecked. HSE06's gap of amorphous InGaZnO₄ is 21% under measured ones, and DD-PBE0's and HISS's are 8 to 9% over."], "members": [{"member": "In:Ga:Zn = 0:1:1, cooled at 10 K/ps", "note": "Over 8 of 8 sites, with a standard error of about 0.11.", "r²SCAN": -0.32, "HSE06": -0.55, "DD-PBE0": -1.08, "HISS": -0.94, "HSE06, relaxed": -0.56}, {"member": "In:Ga:Zn = 1:1:1, cooled at 10 K/ps", "note": "Over 14 of 16 sites, with a standard error of about 0.06.", "r²SCAN": 0.24, "HSE06": 0.07, "DD-PBE0": -0.35, "HISS": -0.36, "HSE06, relaxed": 0.04}, {"member": "In:Ga:Zn = 2:1:1, cooled at 10 K/ps", "note": "Over 7 of 8 sites, with a standard error of about 0.10.", "r²SCAN": 0.36, "HSE06": 0.17, "DD-PBE0": -0.22, "HISS": -0.32, "HSE06, relaxed": 0.13}, {"member": "In:Ga:Zn = 3:1:1, cooled at 10 K/ps", "note": "Over 8 of 8 sites, with a standard error of about 0.13.", "r²SCAN": 0.53, "HSE06": 0.39, "DD-PBE0": 0.04, "HISS": -0.04}, {"member": "In:Ga:Zn = 4:1:1, cooled at 10 K/ps", "note": "Over 5 of 7 sites, with a standard error of about 0.15.", "r²SCAN": 0.77, "HSE06": 0.64, "DD-PBE0": 0.3, "HISS": 0.2, "HSE06, relaxed": 0.59}, {"member": "In:Ga:Zn = 10:1:1, cooled at 30 K/ps", "note": "Over 6 of 7 sites, with a standard error of about 0.15.", "r²SCAN": 0.65, "HSE06": 0.5, "DD-PBE0": 0.19, "HISS": 0.05}], "agreement": {"margin": 0.21, "all methods": {"on_each_member's_sign": {"agree": 1, "disagree": 2, "too_close_to_tell": 3}, "on_each_pair's_order": {"agree": 11, "disagree": 0, "too_close_to_tell": 4}}, "HSE06 against r²SCAN": {"on_each_member's_sign": {"agree": 4, "disagree": 0, "too_close_to_tell": 2}, "on_each_pair's_order": {"agree": 11, "disagree": 0, "too_close_to_tell": 4}, "mean_difference": -0.168, "mean_absolute_difference_as_percent_of_the_mean_size": 35.2, "mean_absolute_difference_in_changes_between_members_as_percent_of_their_mean_size": 9.8}, "DD-PBE0 against r²SCAN": {"on_each_member's_sign": {"agree": 2, "disagree": 2, "too_close_to_tell": 2}, "on_each_pair's_order": {"agree": 11, "disagree": 0, "too_close_to_tell": 4}, "mean_difference": -0.558, "mean_absolute_difference_as_percent_of_the_mean_size": 116.7, "mean_absolute_difference_in_changes_between_members_as_percent_of_their_mean_size": 28.5}, "HISS against r²SCAN": {"on_each_member's_sign": {"agree": 1, "disagree": 2, "too_close_to_tell": 3}, "on_each_pair's_order": {"agree": 11, "disagree": 0, "too_close_to_tell": 4}, "mean_difference": -0.607, "mean_absolute_difference_as_percent_of_the_mean_size": 126.8, "mean_absolute_difference_in_changes_between_members_as_percent_of_their_mean_size": 10.2}, "HSE06, relaxed against r²SCAN": {"on_each_member's_sign": {"agree": 2, "disagree": 0, "too_close_to_tell": 2}, "on_each_pair's_order": {"agree": 5, "disagree": 0, "too_close_to_tell": 1}, "mean_difference": -0.213, "mean_absolute_difference_as_percent_of_the_mean_size": 50.3, "mean_absolute_difference_in_changes_between_members_as_percent_of_their_mean_size": 6.2}}}, {"quantity": "the mean over sites of the barrier of the lowest hop found at charge 0 (H moves among the metals), in eV", "methods_and_checks": ["Plane-wave PAW DFT, in periodic amorphous cells of about 72 metal atoms that a learned potential quenched and r²SCAN relaxed. r²SCAN found the structures, and the hybrids are single points there. DD-PBE0 has 1/ε∞ of exact exchange, and HISS is a double range-separated hybrid. \"HSE06, relaxed\" is no single point, but has each structure converged again in HSE06. At each charge DFT relaxed starting structures about the site, and for a full shell that stayed there a learned potential proposed more. The lowest form at the site was taken, which needn't be the lowest in the cell. Where hops were searched, it then settled, step by step, into any lower minimum that it reaches with its electrons kept, either over less than 0.2 eV or, if that minimum is no hop away, by a way no higher than its lowest hop. Values are for the settled form unless they say otherwise. At charge 0 only forms with both H on metals were searched, and others may lie lower. At +2, which was searched less widely, the pair is H₂, or one H on metal with a hydroxyl near it. A hop moves an O or H by over 1.5 Å to another site, or changes what an H is bonded to. It keeps any trapped electrons at every minimum and saddle on its way, and in r²SCAN has a barrier back of at least 0.15 eV. Its barrier is r²SCAN's highest saddle over the start, with no zero-point energy or correction for images. Where it has several, those within 0.1 eV of that one were tested too, and some lower ones, as where its prefactor is large. Its rate adds the waiting time over any of them that lengthens the wait by a quarter or more in some method. An untested one may still be the slowest. A rate is along that one way, and counts no time in any minimum but the start. A hop's end may fall further. A single hop may be undone, so these aren't the activation energies of diffusion. A hop is a site's lowest of its sort in r²SCAN, even where the defect would sooner ionise. A site has no value where none of that sort was converged, and may have none where its search suggests a lower one, so those that have one needn't be typical. Nor has it one in a method in which the hop is shallow, with a filled level at its start or a counted saddle over the conduction edge or within 0.3 eV of it. Two sites of a cell that give the same values, as where they lead to one form, count once. The methods share their sites, so they can agree on a difference that is only the sites' scatter, and the margin is only about one standard error of a difference. Against the RPA at the same structures, 36 barriers of defects with H were on average 12% lower in r²SCAN, and 7 to 8% in HSE06 and DD-PBE0, while HISS's scattered by 12%. For 24 of bare vacancies, the root mean square difference was 5% in HSE06 and DD-PBE0, 10% in r²SCAN and 14% in HISS. Converged again in cells eight times as large, in r²SCAN at the lower cutoff, 61 barriers moved by 0.10 eV (root mean square; 12% of their mean), and most where the defect rearranges the film widely. Nine more had saddles whose filled level lay over r²SCAN's conduction edge or within 0.3 eV of it, and at least four of those ionised. Even with their electrons kept at the defect, the nine fell by 25% on average (17% in HSE06 at those structures), and two by over 75%. We found no measured barrier or rate that is known to be this defect's, so these values are unchecked. Models of films' anneals and transistors' drift that were built on like calculations have missed their tests against measurements."], "members": [{"member": "In:Ga:Zn = 0:1:1, cooled at 10 K/ps", "note": "Over 7 of 8 sites, with a standard error of about 0.23.", "r²SCAN": 1.01, "HSE06": 1.03, "DD-PBE0": 1.05, "HISS": 1.12, "HSE06, relaxed": 1.03}, {"member": "In:Ga:Zn = 1:1:1, cooled at 10 K/ps", "note": "Over 13 of 16 sites, with a standard error of about 0.13.", "r²SCAN": 0.76, "HSE06": 0.77, "DD-PBE0": 0.78, "HISS": 0.83, "HSE06, relaxed": 0.77}, {"member": "In:Ga:Zn = 2:1:1, cooled at 10 K/ps", "note": "Over 8 of 8 sites, with a standard error of about 0.09.", "r²SCAN": 0.53, "HSE06": 0.54, "DD-PBE0": 0.54, "HISS": 0.58, "HSE06, relaxed": 0.53}, {"member": "In:Ga:Zn = 3:1:1, cooled at 10 K/ps", "note": "Over 7 of 8 sites, with a standard error of about 0.12.", "r²SCAN": 0.56, "HSE06": 0.62, "DD-PBE0": 0.62, "HISS": 0.73, "HSE06, relaxed": 0.62}, {"member": "In:Ga:Zn = 4:1:1, cooled at 10 K/ps", "note": "Over 7 of 7 sites, with a standard error of about 0.11. In r²SCAN the defect would probably ionise first at 1 of them.", "r²SCAN": 0.83, "HSE06": 0.9, "DD-PBE0": 0.91, "HISS": 1.03, "HSE06, relaxed": 0.91}, {"member": "In:Ga:Zn = 10:1:1, cooled at 30 K/ps", "note": "Over 5 of 7 sites, with a standard error of about 0.14. In r²SCAN the defect would probably ionise first at 1 of them.", "r²SCAN": 0.97, "HSE06": 0.96, "DD-PBE0": 0.97, "HISS": 1.01, "HSE06, relaxed": 0.97}], "agreement": {"margin": 0.32, "all methods": {"on_each_member's_sign": {"agree": 6, "disagree": 0}, "on_each_pair's_order": {"agree": 3, "disagree": 0, "too_close_to_tell": 12}}, "HSE06 against r²SCAN": {"on_each_member's_sign": {"agree": 6, "disagree": 0}, "on_each_pair's_order": {"agree": 4, "disagree": 0, "too_close_to_tell": 11}, "mean_difference": 0.0267, "mean_absolute_difference_as_percent_of_the_mean_size": 3.9, "mean_absolute_difference_in_changes_between_members_as_percent_of_their_mean_size": null}, "DD-PBE0 against r²SCAN": {"on_each_member's_sign": {"agree": 6, "disagree": 0}, "on_each_pair's_order": {"agree": 4, "disagree": 0, "too_close_to_tell": 11}, "mean_difference": 0.035, "mean_absolute_difference_as_percent_of_the_mean_size": 4.5, "mean_absolute_difference_in_changes_between_members_as_percent_of_their_mean_size": null}, "HISS against r²SCAN": {"on_each_member's_sign": {"agree": 6, "disagree": 0}, "on_each_pair's_order": {"agree": 3, "disagree": 0, "too_close_to_tell": 12}, "mean_difference": 0.107, "mean_absolute_difference_as_percent_of_the_mean_size": 13.7, "mean_absolute_difference_in_changes_between_members_as_percent_of_their_mean_size": null}, "HSE06, relaxed against r²SCAN": {"on_each_member's_sign": {"agree": 6, "disagree": 0}, "on_each_pair's_order": {"agree": 4, "disagree": 0, "too_close_to_tell": 11}, "mean_difference": 0.0283, "mean_absolute_difference_as_percent_of_the_mean_size": 3.6, "mean_absolute_difference_in_changes_between_members_as_percent_of_their_mean_size": null}}}, {"quantity": "the mean over sites of log10 of the rate per second of the lowest hop found at charge 0 (H moves among the metals), at 400 °C", "methods_and_checks": ["Plane-wave PAW DFT, in periodic amorphous cells of about 72 metal atoms that a learned potential quenched and r²SCAN relaxed. r²SCAN found the structures, and the hybrids are single points there. DD-PBE0 has 1/ε∞ of exact exchange, and HISS is a double range-separated hybrid. \"HSE06, relaxed\" is no single point, but has each structure converged again in HSE06. At each charge DFT relaxed starting structures about the site, and for a full shell that stayed there a learned potential proposed more. The lowest form at the site was taken, which needn't be the lowest in the cell. Where hops were searched, it then settled, step by step, into any lower minimum that it reaches with its electrons kept, either over less than 0.2 eV or, if that minimum is no hop away, by a way no higher than its lowest hop. Values are for the settled form unless they say otherwise. At charge 0 only forms with both H on metals were searched, and others may lie lower. At +2, which was searched less widely, the pair is H₂, or one H on metal with a hydroxyl near it. A hop moves an O or H by over 1.5 Å to another site, or changes what an H is bonded to. It keeps any trapped electrons at every minimum and saddle on its way, and in r²SCAN has a barrier back of at least 0.15 eV. Its barrier is r²SCAN's highest saddle over the start, with no zero-point energy or correction for images. Where it has several, those within 0.1 eV of that one were tested too, and some lower ones, as where its prefactor is large. Its rate adds the waiting time over any of them that lengthens the wait by a quarter or more in some method. An untested one may still be the slowest. A rate is along that one way, and counts no time in any minimum but the start. A hop's end may fall further. A single hop may be undone, so these aren't the activation energies of diffusion. A hop is a site's lowest of its sort in r²SCAN, even where the defect would sooner ionise. A site has no value where none of that sort was converged, and may have none where its search suggests a lower one, so those that have one needn't be typical. Nor has it one in a method in which the hop is shallow, with a filled level at its start or a counted saddle over the conduction edge or within 0.3 eV of it. Rates are from harmonic transition-state theory with quantum modes and no thermal expansion, times Skodje and Truhlar's tunnelling factor for a parabolic barrier. A prefactor is one saddle's rate divided by exp(−barrier/kT), so it includes the zero-point energy, which the barrier leaves out. Every method's rate has r²SCAN's prefactor, in which any other mode within 15 cm⁻¹ of zero counts as 15. Two sites of a cell that give the same values, as where they lead to one form, count once. The methods share their sites, so they can agree on a difference that is only the sites' scatter, and the margin is only about one standard error of a difference. Against the RPA at the same structures, 36 barriers of defects with H were on average 12% lower in r²SCAN, and 7 to 8% in HSE06 and DD-PBE0, while HISS's scattered by 12%. For 24 of bare vacancies, the root mean square difference was 5% in HSE06 and DD-PBE0, 10% in r²SCAN and 14% in HISS. Converged again in cells eight times as large, in r²SCAN at the lower cutoff, 61 barriers moved by 0.10 eV (root mean square; 12% of their mean), and most where the defect rearranges the film widely. Nine more had saddles whose filled level lay over r²SCAN's conduction edge or within 0.3 eV of it, and at least four of those ionised. Even with their electrons kept at the defect, the nine fell by 25% on average (17% in HSE06 at those structures), and two by over 75%. We found no measured barrier or rate that is known to be this defect's, so these values are unchecked. Models of films' anneals and transistors' drift that were built on like calculations have missed their tests against measurements."], "members": [{"member": "In:Ga:Zn = 0:1:1, cooled at 10 K/ps", "note": "Over 7 of 8 sites, with a standard error of about 1.56.", "r²SCAN": 6.0, "HSE06": 5.8, "DD-PBE0": 5.7, "HISS": 5.2, "HSE06, relaxed": 5.8}, {"member": "In:Ga:Zn = 1:1:1, cooled at 10 K/ps", "note": "Over 13 of 16 sites, with a standard error of about 0.91.", "r²SCAN": 7.6, "HSE06": 7.5, "DD-PBE0": 7.4, "HISS": 7.0, "HSE06, relaxed": 7.5}, {"member": "In:Ga:Zn = 2:1:1, cooled at 10 K/ps", "note": "Over 8 of 8 sites, with a standard error of about 0.69.", "r²SCAN": 9.3, "HSE06": 9.2, "DD-PBE0": 9.2, "HISS": 8.9, "HSE06, relaxed": 9.3}, {"member": "In:Ga:Zn = 3:1:1, cooled at 10 K/ps", "note": "Over 7 of 8 sites, with a standard error of about 0.94.", "r²SCAN": 9.1, "HSE06": 8.6, "DD-PBE0": 8.5, "HISS": 7.7, "HSE06, relaxed": 8.6}, {"member": "In:Ga:Zn = 4:1:1, cooled at 10 K/ps", "note": "Over 7 of 7 sites, with a standard error of about 0.86. In r²SCAN the defect would probably ionise first at 1 of them.", "r²SCAN": 6.7, "HSE06": 6.2, "DD-PBE0": 6.2, "HISS": 5.3, "HSE06, relaxed": 6.2}, {"member": "In:Ga:Zn = 10:1:1, cooled at 30 K/ps", "note": "Over 5 of 7 sites, with a standard error of about 1.08. In r²SCAN the defect would probably ionise first at 1 of them.", "r²SCAN": 5.5, "HSE06": 5.6, "DD-PBE0": 5.6, "HISS": 5.3, "HSE06, relaxed": 5.6}], "agreement": {"margin": 2.2, "all methods": {"on_each_member's_sign": {"agree": 6, "disagree": 0}, "on_each_pair's_order": {"agree": 6, "disagree": 0, "too_close_to_tell": 9}}, "HSE06 against r²SCAN": {"on_each_member's_sign": {"agree": 6, "disagree": 0}, "on_each_pair's_order": {"agree": 6, "disagree": 0, "too_close_to_tell": 9}, "mean_difference": -0.217, "mean_absolute_difference_as_percent_of_the_mean_size": 3.4, "mean_absolute_difference_in_changes_between_members_as_percent_of_their_mean_size": null}, "DD-PBE0 against r²SCAN": {"on_each_member's_sign": {"agree": 6, "disagree": 0}, "on_each_pair's_order": {"agree": 6, "disagree": 0, "too_close_to_tell": 9}, "mean_difference": -0.267, "mean_absolute_difference_as_percent_of_the_mean_size": 4.1, "mean_absolute_difference_in_changes_between_members_as_percent_of_their_mean_size": null}, "HISS against r²SCAN": {"on_each_member's_sign": {"agree": 6, "disagree": 0}, "on_each_pair's_order": {"agree": 6, "disagree": 0, "too_close_to_tell": 9}, "mean_difference": -0.8, "mean_absolute_difference_as_percent_of_the_mean_size": 10.9, "mean_absolute_difference_in_changes_between_members_as_percent_of_their_mean_size": null}, "HSE06, relaxed against r²SCAN": {"on_each_member's_sign": {"agree": 6, "disagree": 0}, "on_each_pair's_order": {"agree": 6, "disagree": 0, "too_close_to_tell": 9}, "mean_difference": -0.2, "mean_absolute_difference_as_percent_of_the_mean_size": 3.2, "mean_absolute_difference_in_changes_between_members_as_percent_of_their_mean_size": null}}}, {"quantity": "the mean over sites of the barrier of the lowest hop found at charge 0 (from two H on metals to H₂), in eV", "methods_and_checks": ["Plane-wave PAW DFT, in periodic amorphous cells of about 72 metal atoms that a learned potential quenched and r²SCAN relaxed. r²SCAN found the structures, and the hybrids are single points there. DD-PBE0 has 1/ε∞ of exact exchange, and HISS is a double range-separated hybrid. \"HSE06, relaxed\" is no single point, but has each structure converged again in HSE06. At each charge DFT relaxed starting structures about the site, and for a full shell that stayed there a learned potential proposed more. The lowest form at the site was taken, which needn't be the lowest in the cell. Where hops were searched, it then settled, step by step, into any lower minimum that it reaches with its electrons kept, either over less than 0.2 eV or, if that minimum is no hop away, by a way no higher than its lowest hop. Values are for the settled form unless they say otherwise. At charge 0 only forms with both H on metals were searched, and others may lie lower. At +2, which was searched less widely, the pair is H₂, or one H on metal with a hydroxyl near it. A hop moves an O or H by over 1.5 Å to another site, or changes what an H is bonded to. It keeps any trapped electrons at every minimum and saddle on its way, and in r²SCAN has a barrier back of at least 0.15 eV. Its barrier is r²SCAN's highest saddle over the start, with no zero-point energy or correction for images. Where it has several, those within 0.1 eV of that one were tested too, and some lower ones, as where its prefactor is large. Its rate adds the waiting time over any of them that lengthens the wait by a quarter or more in some method. An untested one may still be the slowest. A rate is along that one way, and counts no time in any minimum but the start. A hop's end may fall further. A single hop may be undone, so these aren't the activation energies of diffusion. A hop is a site's lowest of its sort in r²SCAN, even where the defect would sooner ionise. A site has no value where none of that sort was converged, and may have none where its search suggests a lower one, so those that have one needn't be typical. Nor has it one in a method in which the hop is shallow, with a filled level at its start or a counted saddle over the conduction edge or within 0.3 eV of it. Two sites of a cell that give the same values, as where they lead to one form, count once. The methods share their sites, so they can agree on a difference that is only the sites' scatter, and the margin is only about one standard error of a difference. Against the RPA at the same structures, 36 barriers of defects with H were on average 12% lower in r²SCAN, and 7 to 8% in HSE06 and DD-PBE0, while HISS's scattered by 12%. For 24 of bare vacancies, the root mean square difference was 5% in HSE06 and DD-PBE0, 10% in r²SCAN and 14% in HISS. Converged again in cells eight times as large, in r²SCAN at the lower cutoff, 61 barriers moved by 0.10 eV (root mean square; 12% of their mean), and most where the defect rearranges the film widely. Nine more had saddles whose filled level lay over r²SCAN's conduction edge or within 0.3 eV of it, and at least four of those ionised. Even with their electrons kept at the defect, the nine fell by 25% on average (17% in HSE06 at those structures), and two by over 75%. We found no measured barrier or rate that is known to be this defect's, so these values are unchecked. Models of films' anneals and transistors' drift that were built on like calculations have missed their tests against measurements."], "members": [{"member": "In:Ga:Zn = 0:1:1, cooled at 10 K/ps", "note": "Over 7 of 8 sites, with a standard error of about 0.12.", "r²SCAN": 1.36, "HSE06": 1.44, "DD-PBE0": 1.51, "HISS": 1.61, "HSE06, relaxed": 1.44}, {"member": "In:Ga:Zn = 1:1:1, cooled at 10 K/ps", "note": "Over 13 of 16 sites, with a standard error of about 0.05. In r²SCAN the hop is shallow at 3 of them, where a larger cell would probably lower its barrier.", "HSE06": 1.31, "DD-PBE0": 1.36, "HISS": 1.49, "HSE06, relaxed": 1.31}, {"member": "In:Ga:Zn = 2:1:1, cooled at 10 K/ps", "note": "Over 7 of 8 sites, with a standard error of about 0.09. In r²SCAN the hop is shallow at 3 of them, where a larger cell would probably lower its barrier.", "HSE06": 1.44, "DD-PBE0": 1.49, "HISS": 1.71, "HSE06, relaxed": 1.44}, {"member": "In:Ga:Zn = 3:1:1, cooled at 10 K/ps", "note": "Over 5 of 8 sites, with a standard error of about 0.10. In r²SCAN the hop is shallow at 4 of them, where a larger cell would probably lower its barrier.", "HSE06": 1.18, "DD-PBE0": 1.21, "HISS": 1.37, "HSE06, relaxed": 1.18}, {"member": "In:Ga:Zn = 10:1:1, cooled at 30 K/ps", "note": "Over 4 of 7 sites, with a standard error of about 0.17. In r²SCAN the hop is shallow at 3 of them, where a larger cell would probably lower its barrier.", "HSE06": 1.34, "DD-PBE0": 1.36, "HISS": 1.47, "HSE06, relaxed": 1.33}], "agreement": {"margin": 0.24, "all methods": {"on_each_member's_sign": {"agree": 5, "disagree": 0}, "on_each_pair's_order": {"agree": 1, "disagree": 0, "too_close_to_tell": 9}}, "DD-PBE0 against HSE06": {"on_each_member's_sign": {"agree": 5, "disagree": 0}, "on_each_pair's_order": {"agree": 2, "disagree": 0, "too_close_to_tell": 8}, "mean_difference": 0.044, "mean_absolute_difference_as_percent_of_the_mean_size": 3.3, "mean_absolute_difference_in_changes_between_members_as_percent_of_their_mean_size": null}, "HISS against HSE06": {"on_each_member's_sign": {"agree": 5, "disagree": 0}, "on_each_pair's_order": {"agree": 1, "disagree": 0, "too_close_to_tell": 9}, "mean_difference": 0.188, "mean_absolute_difference_as_percent_of_the_mean_size": 14.0, "mean_absolute_difference_in_changes_between_members_as_percent_of_their_mean_size": null}, "HSE06, relaxed against HSE06": {"on_each_member's_sign": {"agree": 5, "disagree": 0}, "on_each_pair's_order": {"agree": 2, "disagree": 0, "too_close_to_tell": 8}, "mean_difference": -0.002, "mean_absolute_difference_as_percent_of_the_mean_size": 0.1, "mean_absolute_difference_in_changes_between_members_as_percent_of_their_mean_size": null}}}, {"quantity": "the mean over sites of log10 of the rate per second of the lowest hop found at charge 0 (from two H on metals to H₂), at 400 °C", "methods_and_checks": ["Plane-wave PAW DFT, in periodic amorphous cells of about 72 metal atoms that a learned potential quenched and r²SCAN relaxed. r²SCAN found the structures, and the hybrids are single points there. DD-PBE0 has 1/ε∞ of exact exchange, and HISS is a double range-separated hybrid. \"HSE06, relaxed\" is no single point, but has each structure converged again in HSE06. At each charge DFT relaxed starting structures about the site, and for a full shell that stayed there a learned potential proposed more. The lowest form at the site was taken, which needn't be the lowest in the cell. Where hops were searched, it then settled, step by step, into any lower minimum that it reaches with its electrons kept, either over less than 0.2 eV or, if that minimum is no hop away, by a way no higher than its lowest hop. Values are for the settled form unless they say otherwise. At charge 0 only forms with both H on metals were searched, and others may lie lower. At +2, which was searched less widely, the pair is H₂, or one H on metal with a hydroxyl near it. A hop moves an O or H by over 1.5 Å to another site, or changes what an H is bonded to. It keeps any trapped electrons at every minimum and saddle on its way, and in r²SCAN has a barrier back of at least 0.15 eV. Its barrier is r²SCAN's highest saddle over the start, with no zero-point energy or correction for images. Where it has several, those within 0.1 eV of that one were tested too, and some lower ones, as where its prefactor is large. Its rate adds the waiting time over any of them that lengthens the wait by a quarter or more in some method. An untested one may still be the slowest. A rate is along that one way, and counts no time in any minimum but the start. A hop's end may fall further. A single hop may be undone, so these aren't the activation energies of diffusion. A hop is a site's lowest of its sort in r²SCAN, even where the defect would sooner ionise. A site has no value where none of that sort was converged, and may have none where its search suggests a lower one, so those that have one needn't be typical. Nor has it one in a method in which the hop is shallow, with a filled level at its start or a counted saddle over the conduction edge or within 0.3 eV of it. Rates are from harmonic transition-state theory with quantum modes and no thermal expansion, times Skodje and Truhlar's tunnelling factor for a parabolic barrier. A prefactor is one saddle's rate divided by exp(−barrier/kT), so it includes the zero-point energy, which the barrier leaves out. Every method's rate has r²SCAN's prefactor, in which any other mode within 15 cm⁻¹ of zero counts as 15. Two sites of a cell that give the same values, as where they lead to one form, count once. The methods share their sites, so they can agree on a difference that is only the sites' scatter, and the margin is only about one standard error of a difference. Against the RPA at the same structures, 36 barriers of defects with H were on average 12% lower in r²SCAN, and 7 to 8% in HSE06 and DD-PBE0, while HISS's scattered by 12%. For 24 of bare vacancies, the root mean square difference was 5% in HSE06 and DD-PBE0, 10% in r²SCAN and 14% in HISS. Converged again in cells eight times as large, in r²SCAN at the lower cutoff, 61 barriers moved by 0.10 eV (root mean square; 12% of their mean), and most where the defect rearranges the film widely. Nine more had saddles whose filled level lay over r²SCAN's conduction edge or within 0.3 eV of it, and at least four of those ionised. Even with their electrons kept at the defect, the nine fell by 25% on average (17% in HSE06 at those structures), and two by over 75%. We found no measured barrier or rate that is known to be this defect's, so these values are unchecked. Models of films' anneals and transistors' drift that were built on like calculations have missed their tests against measurements."], "members": [{"member": "In:Ga:Zn = 0:1:1, cooled at 10 K/ps", "note": "Over 7 of 8 sites, with a standard error of about 0.96.", "r²SCAN": 3.9, "HSE06": 3.3, "DD-PBE0": 2.8, "HISS": 2.0, "HSE06, relaxed": 3.3}, {"member": "In:Ga:Zn = 1:1:1, cooled at 10 K/ps", "note": "Over 13 of 16 sites, with a standard error of about 0.51. In r²SCAN the hop is shallow at 3 of them, where a larger cell would probably lower its barrier.", "HSE06": 3.8, "DD-PBE0": 3.4, "HISS": 2.4, "HSE06, relaxed": 3.8}, {"member": "In:Ga:Zn = 2:1:1, cooled at 10 K/ps", "note": "Over 7 of 8 sites, with a standard error of about 0.58. In r²SCAN the hop is shallow at 3 of them, where a larger cell would probably lower its barrier.", "HSE06": 3.6, "DD-PBE0": 3.2, "HISS": 1.6, "HSE06, relaxed": 3.6}, {"member": "In:Ga:Zn = 3:1:1, cooled at 10 K/ps", "note": "Over 5 of 8 sites, with a standard error of about 0.67. In r²SCAN the hop is shallow at 4 of them, where a larger cell would probably lower its barrier.", "HSE06": 5.1, "DD-PBE0": 4.9, "HISS": 3.6, "HSE06, relaxed": 5.1}, {"member": "In:Ga:Zn = 10:1:1, cooled at 30 K/ps", "note": "Over 4 of 7 sites, with a standard error of about 1.09. In r²SCAN the hop is shallow at 3 of them, where a larger cell would probably lower its barrier.", "HSE06": 3.8, "DD-PBE0": 3.7, "HISS": 2.9, "HSE06, relaxed": 3.9}], "agreement": {"margin": 1.54, "all methods": {"on_each_member's_sign": {"agree": 5, "disagree": 0}, "on_each_pair's_order": {"agree": 1, "disagree": 0, "too_close_to_tell": 9}}, "DD-PBE0 against HSE06": {"on_each_member's_sign": {"agree": 5, "disagree": 0}, "on_each_pair's_order": {"agree": 1, "disagree": 0, "too_close_to_tell": 9}, "mean_difference": -0.32, "mean_absolute_difference_as_percent_of_the_mean_size": 8.2, "mean_absolute_difference_in_changes_between_members_as_percent_of_their_mean_size": null}, "HISS against HSE06": {"on_each_member's_sign": {"agree": 5, "disagree": 0}, "on_each_pair's_order": {"agree": 1, "disagree": 0, "too_close_to_tell": 9}, "mean_difference": -1.42, "mean_absolute_difference_as_percent_of_the_mean_size": 36.2, "mean_absolute_difference_in_changes_between_members_as_percent_of_their_mean_size": null}, "HSE06, relaxed against HSE06": {"on_each_member's_sign": {"agree": 5, "disagree": 0}, "on_each_pair's_order": {"agree": 1, "disagree": 0, "too_close_to_tell": 9}, "mean_difference": 0.02, "mean_absolute_difference_as_percent_of_the_mean_size": 0.5, "mean_absolute_difference_in_changes_between_members_as_percent_of_their_mean_size": null}}}, {"quantity": "the mean over sites of the barrier of the lowest hop found at charge 0 (from two H on metals to one H on metal and a hydroxyl), in eV", "methods_and_checks": ["Plane-wave PAW DFT, in periodic amorphous cells of about 72 metal atoms that a learned potential quenched and r²SCAN relaxed. r²SCAN found the structures, and the hybrids are single points there. DD-PBE0 has 1/ε∞ of exact exchange, and HISS is a double range-separated hybrid. \"HSE06, relaxed\" is no single point, but has each structure converged again in HSE06. At each charge DFT relaxed starting structures about the site, and for a full shell that stayed there a learned potential proposed more. The lowest form at the site was taken, which needn't be the lowest in the cell. Where hops were searched, it then settled, step by step, into any lower minimum that it reaches with its electrons kept, either over less than 0.2 eV or, if that minimum is no hop away, by a way no higher than its lowest hop. Values are for the settled form unless they say otherwise. At charge 0 only forms with both H on metals were searched, and others may lie lower. At +2, which was searched less widely, the pair is H₂, or one H on metal with a hydroxyl near it. A hop moves an O or H by over 1.5 Å to another site, or changes what an H is bonded to. It keeps any trapped electrons at every minimum and saddle on its way, and in r²SCAN has a barrier back of at least 0.15 eV. Its barrier is r²SCAN's highest saddle over the start, with no zero-point energy or correction for images. Where it has several, those within 0.1 eV of that one were tested too, and some lower ones, as where its prefactor is large. Its rate adds the waiting time over any of them that lengthens the wait by a quarter or more in some method. An untested one may still be the slowest. A rate is along that one way, and counts no time in any minimum but the start. A hop's end may fall further. A single hop may be undone, so these aren't the activation energies of diffusion. A hop is a site's lowest of its sort in r²SCAN, even where the defect would sooner ionise. A site has no value where none of that sort was converged, and may have none where its search suggests a lower one, so those that have one needn't be typical. Nor has it one in a method in which the hop is shallow, with a filled level at its start or a counted saddle over the conduction edge or within 0.3 eV of it. Two sites of a cell that give the same values, as where they lead to one form, count once. The methods share their sites, so they can agree on a difference that is only the sites' scatter, and the margin is only about one standard error of a difference. Against the RPA at the same structures, 36 barriers of defects with H were on average 12% lower in r²SCAN, and 7 to 8% in HSE06 and DD-PBE0, while HISS's scattered by 12%. For 24 of bare vacancies, the root mean square difference was 5% in HSE06 and DD-PBE0, 10% in r²SCAN and 14% in HISS. Converged again in cells eight times as large, in r²SCAN at the lower cutoff, 61 barriers moved by 0.10 eV (root mean square; 12% of their mean), and most where the defect rearranges the film widely. Nine more had saddles whose filled level lay over r²SCAN's conduction edge or within 0.3 eV of it, and at least four of those ionised. Even with their electrons kept at the defect, the nine fell by 25% on average (17% in HSE06 at those structures), and two by over 75%. We found no measured barrier or rate that is known to be this defect's, so these values are unchecked. Models of films' anneals and transistors' drift that were built on like calculations have missed their tests against measurements."], "members": [{"member": "In:Ga:Zn = 0:1:1, cooled at 10 K/ps", "note": "Over 5 of 8 sites, with a standard error of about 0.05.", "r²SCAN": 1.46, "HSE06": 1.49, "DD-PBE0": 1.55, "HISS": 1.67, "HSE06, relaxed": 1.49}, {"member": "In:Ga:Zn = 1:1:1, cooled at 10 K/ps", "note": "Over 11 of 16 sites, with a standard error of about 0.10.", "r²SCAN": 1.23, "HSE06": 1.3, "DD-PBE0": 1.34, "HISS": 1.54, "HSE06, relaxed": 1.3}, {"member": "In:Ga:Zn = 2:1:1, cooled at 10 K/ps", "note": "Over 8 of 8 sites, with a standard error of about 0.17.", "r²SCAN": 0.93, "HSE06": 1.0, "DD-PBE0": 1.03, "HISS": 1.21, "HSE06, relaxed": 1.0}, {"member": "In:Ga:Zn = 3:1:1, cooled at 10 K/ps", "note": "Over 5 of 8 sites, with a standard error of about 0.17.", "r²SCAN": 1.23, "HSE06": 1.33, "DD-PBE0": 1.35, "HISS": 1.6, "HSE06, relaxed": 1.33}, {"member": "In:Ga:Zn = 10:1:1, cooled at 30 K/ps", "note": "Over 5 of 7 sites, with a standard error of about 0.25. In r²SCAN the defect would probably ionise first at 1 of them, and the hop is shallow at 3 of them, where a larger cell would probably lower its barrier.", "HSE06": 1.42, "DD-PBE0": 1.43, "HISS": 1.63, "HSE06, relaxed": 1.41}], "agreement": {"margin": 0.36, "all methods": {"on_each_member's_sign": {"agree": 5, "disagree": 0}, "on_each_pair's_order": {"agree": 2, "disagree": 0, "too_close_to_tell": 8}}, "DD-PBE0 against HSE06": {"on_each_member's_sign": {"agree": 5, "disagree": 0}, "on_each_pair's_order": {"agree": 2, "disagree": 0, "too_close_to_tell": 8}, "mean_difference": 0.032, "mean_absolute_difference_as_percent_of_the_mean_size": 2.4, "mean_absolute_difference_in_changes_between_members_as_percent_of_their_mean_size": null}, "HISS against HSE06": {"on_each_member's_sign": {"agree": 5, "disagree": 0}, "on_each_pair's_order": {"agree": 2, "disagree": 0, "too_close_to_tell": 8}, "mean_difference": 0.222, "mean_absolute_difference_as_percent_of_the_mean_size": 17.0, "mean_absolute_difference_in_changes_between_members_as_percent_of_their_mean_size": null}, "HSE06, relaxed against HSE06": {"on_each_member's_sign": {"agree": 5, "disagree": 0}, "on_each_pair's_order": {"agree": 2, "disagree": 0, "too_close_to_tell": 8}, "mean_difference": -0.002, "mean_absolute_difference_as_percent_of_the_mean_size": 0.2, "mean_absolute_difference_in_changes_between_members_as_percent_of_their_mean_size": null}, "r²SCAN against HSE06": {"on_each_member's_sign": {"agree": 4, "disagree": 0}, "on_each_pair's_order": {"agree": 1, "disagree": 0, "too_close_to_tell": 5}, "mean_difference": -0.0675, "mean_absolute_difference_as_percent_of_the_mean_size": 5.3, "mean_absolute_difference_in_changes_between_members_as_percent_of_their_mean_size": null}}}, {"quantity": "the mean over sites of log10 of the rate per second of the lowest hop found at charge 0 (from two H on metals to one H on metal and a hydroxyl), at 400 °C", "methods_and_checks": ["Plane-wave PAW DFT, in periodic amorphous cells of about 72 metal atoms that a learned potential quenched and r²SCAN relaxed. r²SCAN found the structures, and the hybrids are single points there. DD-PBE0 has 1/ε∞ of exact exchange, and HISS is a double range-separated hybrid. \"HSE06, relaxed\" is no single point, but has each structure converged again in HSE06. At each charge DFT relaxed starting structures about the site, and for a full shell that stayed there a learned potential proposed more. The lowest form at the site was taken, which needn't be the lowest in the cell. Where hops were searched, it then settled, step by step, into any lower minimum that it reaches with its electrons kept, either over less than 0.2 eV or, if that minimum is no hop away, by a way no higher than its lowest hop. Values are for the settled form unless they say otherwise. At charge 0 only forms with both H on metals were searched, and others may lie lower. At +2, which was searched less widely, the pair is H₂, or one H on metal with a hydroxyl near it. A hop moves an O or H by over 1.5 Å to another site, or changes what an H is bonded to. It keeps any trapped electrons at every minimum and saddle on its way, and in r²SCAN has a barrier back of at least 0.15 eV. Its barrier is r²SCAN's highest saddle over the start, with no zero-point energy or correction for images. Where it has several, those within 0.1 eV of that one were tested too, and some lower ones, as where its prefactor is large. Its rate adds the waiting time over any of them that lengthens the wait by a quarter or more in some method. An untested one may still be the slowest. A rate is along that one way, and counts no time in any minimum but the start. A hop's end may fall further. A single hop may be undone, so these aren't the activation energies of diffusion. A hop is a site's lowest of its sort in r²SCAN, even where the defect would sooner ionise. A site has no value where none of that sort was converged, and may have none where its search suggests a lower one, so those that have one needn't be typical. Nor has it one in a method in which the hop is shallow, with a filled level at its start or a counted saddle over the conduction edge or within 0.3 eV of it. Rates are from harmonic transition-state theory with quantum modes and no thermal expansion, times Skodje and Truhlar's tunnelling factor for a parabolic barrier. A prefactor is one saddle's rate divided by exp(−barrier/kT), so it includes the zero-point energy, which the barrier leaves out. Every method's rate has r²SCAN's prefactor, in which any other mode within 15 cm⁻¹ of zero counts as 15. Two sites of a cell that give the same values, as where they lead to one form, count once. The methods share their sites, so they can agree on a difference that is only the sites' scatter, and the margin is only about one standard error of a difference. Against the RPA at the same structures, 36 barriers of defects with H were on average 12% lower in r²SCAN, and 7 to 8% in HSE06 and DD-PBE0, while HISS's scattered by 12%. For 24 of bare vacancies, the root mean square difference was 5% in HSE06 and DD-PBE0, 10% in r²SCAN and 14% in HISS. Converged again in cells eight times as large, in r²SCAN at the lower cutoff, 61 barriers moved by 0.10 eV (root mean square; 12% of their mean), and most where the defect rearranges the film widely. Nine more had saddles whose filled level lay over r²SCAN's conduction edge or within 0.3 eV of it, and at least four of those ionised. Even with their electrons kept at the defect, the nine fell by 25% on average (17% in HSE06 at those structures), and two by over 75%. We found no measured barrier or rate that is known to be this defect's, so these values are unchecked. Models of films' anneals and transistors' drift that were built on like calculations have missed their tests against measurements."], "members": [{"member": "In:Ga:Zn = 0:1:1, cooled at 10 K/ps", "note": "Over 5 of 8 sites, with a standard error of about 0.28.", "r²SCAN": 2.9, "HSE06": 2.6, "DD-PBE0": 2.1, "HISS": 1.2, "HSE06, relaxed": 2.6}, {"member": "In:Ga:Zn = 1:1:1, cooled at 10 K/ps", "note": "Over 11 of 16 sites, with a standard error of about 0.65.", "r²SCAN": 5.0, "HSE06": 4.5, "DD-PBE0": 4.2, "HISS": 2.7, "HSE06, relaxed": 4.5}, {"member": "In:Ga:Zn = 2:1:1, cooled at 10 K/ps", "note": "Over 8 of 8 sites, with a standard error of about 1.07.", "r²SCAN": 6.9, "HSE06": 6.4, "DD-PBE0": 6.2, "HISS": 4.9, "HSE06, relaxed": 6.4}, {"member": "In:Ga:Zn = 3:1:1, cooled at 10 K/ps", "note": "Over 5 of 8 sites, with a standard error of about 1.06.", "r²SCAN": 5.0, "HSE06": 4.3, "DD-PBE0": 4.1, "HISS": 2.2, "HSE06, relaxed": 4.2}, {"member": "In:Ga:Zn = 10:1:1, cooled at 30 K/ps", "note": "Over 5 of 7 sites, with a standard error of about 1.96. In r²SCAN the defect would probably ionise first at 1 of them, and the hop is shallow at 3 of them, where a larger cell would probably lower its barrier.", "HSE06": 3.3, "DD-PBE0": 3.2, "HISS": 1.7, "HSE06, relaxed": 3.3}], "agreement": {"margin": 2.77, "all methods": {"on_each_member's_sign": {"agree": 1, "disagree": 0, "too_close_to_tell": 4}, "on_each_pair's_order": {"agree": 2, "disagree": 0, "too_close_to_tell": 8}}, "DD-PBE0 against HSE06": {"on_each_member's_sign": {"agree": 4, "disagree": 0, "too_close_to_tell": 1}, "on_each_pair's_order": {"agree": 2, "disagree": 0, "too_close_to_tell": 8}, "mean_difference": -0.26, "mean_absolute_difference_as_percent_of_the_mean_size": 6.2, "mean_absolute_difference_in_changes_between_members_as_percent_of_their_mean_size": null}, "HISS against HSE06": {"on_each_member's_sign": {"agree": 1, "disagree": 0, "too_close_to_tell": 4}, "on_each_pair's_order": {"agree": 2, "disagree": 0, "too_close_to_tell": 8}, "mean_difference": -1.68, "mean_absolute_difference_as_percent_of_the_mean_size": 39.8, "mean_absolute_difference_in_changes_between_members_as_percent_of_their_mean_size": null}, "HSE06, relaxed against HSE06": {"on_each_member's_sign": {"agree": 4, "disagree": 0, "too_close_to_tell": 1}, "on_each_pair's_order": {"agree": 2, "disagree": 0, "too_close_to_tell": 8}, "mean_difference": -0.02, "mean_absolute_difference_as_percent_of_the_mean_size": 0.5, "mean_absolute_difference_in_changes_between_members_as_percent_of_their_mean_size": null}, "r²SCAN against HSE06": {"on_each_member's_sign": {"agree": 3, "disagree": 0, "too_close_to_tell": 1}, "on_each_pair's_order": {"agree": 1, "disagree": 0, "too_close_to_tell": 5}, "mean_difference": 0.5, "mean_absolute_difference_as_percent_of_the_mean_size": 11.2, "mean_absolute_difference_in_changes_between_members_as_percent_of_their_mean_size": null}}}]}